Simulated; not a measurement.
{"formula": "VCr2Ru", "space_group": "F-43m", "property": "optical response and colour of a metal", "method": {"name": "r²SCAN", "program": "dft", "known_error": "In our tests on 21 metals, its reflectance near 633 nm missed the measured one by 4 percentage points in the median, but by 19 to 28 in copper, TiN and AuAl₂, and in an earlier test by 38 in VN."}, "notes": ["The spectrum is that of independent particles, without local fields or spin–orbit coupling. The free electrons' damping isn't calculated, but taken as 0.1 eV. The transitions between bands are smeared by 0.1 eV, and their lifetimes, which would smooth peaks and dips, are left out.", "A reflectance is a flat surface's at normal incidence, and the colour is that of its mirror reflection in daylight. They and ε are means over polarisations. The film is free-standing and has that mean ε, and the sunlight is AM1.5G. The sphere is far smaller than the wavelength, and a value for a range is a mean over photon energy.", "These are the figures of the magnetic order that is given, and can change much with that order. The plasma energy and colour can be far off if the moments are false.", "The lowest plasmon is taken as the first energy at which ε₁ rises through zero with an ε₂ under 2, or under 5 if that zero is sharp. The strongest peak of energy loss can lie far higher. Over 8 eV ε₁ often grazes zero, so the plasmon can be many eV wide, and another zero could have counted. Its energy hasn't been tested against measurement.", "The remaining notes are on the crystal's structure and ground state.", "r²SCAN puts the magnetic metals Cr, Fe and Co too low in energy beside many of their compounds, so one that has been made can seem unstable, most of all where that element is among its competing phases.", "r²SCAN can give a metal moments that are too large, or that the real one lacks, and can choose the wrong order."], "values": {"unscreened_plasma_energy_of_free_electrons_eV": 3.33, "lowest_plasmon_eV": 10.38, "interband_onset_eV": null, "reflectance_percent": {"450 nm": 59, "550 nm": 60, "633 nm": 62, "650 nm": 62}, "permittivity_at_633_nm": {"ε1": 5.8, "ε2": 39}, "interband_ε2": {"0.5 eV": 62, "0.75 eV": 53, "1 eV": 29, "1.25 eV": 32, "1.5 eV": 40, "2 eV": 38, "3 eV": 28, "5 eV": 12}, "colour_CIELAB": {"L*": 82, "a*": 1, "b*": 1, "C*": 2}, "sunlight_absorbed_by_an_opaque_piece_percent": 40, "daylight_through_a_10_nm_film_percent": 12, "absorption_of_a_small_sphere_in_water_um2_per_um3": {"400 to 700 nm": 8.2, "700 to 1350 nm": 3.0}, "mean_interband_ε2_from_800_to_2500_nm": 40}, "structure": {"cell": {"a": 5.964}, "sites": [["V", "4a", 0, 0, 0], ["Cr", "4b", 0.5, 0.5, 0.5], ["Cr", "4c", 0.25, 0.25, 0.25], ["Ru", "4d", 0.75, 0.75, 0.75]], "relaxed_in": "r²SCAN", "starting_structure": "a calculated one from the Open Quantum Materials Database"}, "ground_state": {"method": "r²SCAN", "program": "dft", "energy_above_hull_meV_per_atom": 97, "magnetic_order": "ferrimagnetic"}, "notes_on_the_results": {"notes": ["The mean ε₁ first rises through zero at 0.53 eV, but with an ε₂ of 67 that is too damped to count as a plasmon. The lowest zero that is sharp, or has little loss, is the plasmon at 10.38 eV.", "Up to 8 eV, the mean ε₂ of the transitions between bands has a local peak of 41 at 1.8 eV. It is already over 1 at 0.3 eV, the lowest energy that is looked at, so no onset is given. A clear window, in which it stays under 1 just above the plasmon, is looked for only where the plasmon lies under 5 eV.", "The absorption of a small sphere of it in water has no strong, clear peak between 0.5 and 5 eV, but rises to 35 μm² per μm³ by 5 eV. The sphere's plasmon needs ε₁ near −3.5 and a small ε₂."]}, "run_times": {"this_property": ["r²SCAN single point with independent-particle optics (4 atoms, 16×16×16 k-mesh, 68 bands, k·p interpolation between the k-points, spin-polarised): 92 s on 4 vCPUs (AMD EPYC)."]}}